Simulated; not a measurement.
{"formula": "FeNiPt", "space_group": "C2", "property": "relaxed structure and formation energy", "method": {"name": "r²SCAN", "program": "dft", "known_error": "On magnetic metals in our tests, it missed measured formation enthalpies by 0.08 eV per atom and volumes by 2% on average. Its competing phases and elements may have used any of our builds. Put on one zero, their energies agreed within 0.13 meV per atom in nine of ten, but about one magnetic run in fifty ended in another state."}, "notes": ["A learned potential took the relaxation's first steps, and DFT finished it. No distortion of lower symmetry was looked for, except any that an order of spins or orbitals brings, so the crystal may be unstable against one.", "The values with spin–orbit coupling rest on a further run, with no atom moved and the spins started along c. All the others leave it out.", "The hull is built from a list of measured and predicted phases of these elements, in the same method. Most of those were relaxed by a learned potential and then loosely by DFT, which in a few left the potential's cell as it was.", "In our tests the cohesive energies of 22 transition metals missed by 0.4 eV per atom on average, and a compound carries its elements' errors in proportion.", "The states at the Fermi level are averaged over about 0.1 eV.", "A label such as Fe1 counts that element's sites, in the structure's order.", "The formation energy is relative to ferromagnetic bcc Fe, ferromagnetic fcc Ni and fcc Pt.", "Our list of phases has no other structure of this formula, so none was compared.", "r²SCAN puts the magnetic metals Cr, Fe and Co too low in energy beside many of their compounds, so one that has been made can seem unstable, most of all where that element is among its competing phases. In our tests, the formation energies of CoSb, Co₂P, Zr₂Co, HfCo₂, FeGe, FeSi and Cr₃Si lay about 0.1 to 0.2 eV per atom above measured ones, but those of Pt's alloys with Cr or Fe (CrPt₃, FePt, FePt₃ and Fe₃Pt) lay about as far below.", "r²SCAN can give a metal moments that are too large, or that the real one lacks, and can choose the wrong order."], "structure": {"cell": {"a": 4.554, "b": 7.839, "c": 4.605, "beta": 110.73}, "sites": [["Fe", "2a", 0, 0, 0], ["Fe", "2b", 0, 0.1878, 0.5], ["Ni", "2a", 0, 0.3322, 0], ["Ni", "2b", 0, 0.5105, 0.5], ["Pt", "2a", 0, 0.662, 0], ["Pt", "2b", 0, 0.8528, 0.5]], "relaxed_in": "r²SCAN", "before_relaxation": {"source": "a calculated one from the Alexandria database", "space_group": "C2", "cell": {"a": 4.589, "b": 7.872, "c": 4.626, "beta": 110.56}, "sites": [["Fe", "2a", 0, 0, 0], ["Fe", "2b", 0, 0.1838, 0.5], ["Ni", "2a", 0, 0.3305, 0], ["Ni", "2b", 0, 0.5085, 0.5], ["Pt", "2a", 0, 0.6608, 0], ["Pt", "2b", 0, 0.8502, 0.5]]}}, "values": {"formation_energy_eV_per_atom": -0.222, "energy_above_hull_meV_per_atom": 53, "cohesive_energy_eV_per_atom": 5.22, "band_gap_eV": 0.0, "states_at_fermi_level_per_eV_per_atom": 0.62, "unenhanced_sommerfeld_coefficient_mJ_per_K2_per_mol_of_atoms": 1.46, "density_g_per_cm3": 13.38, "volume_Å3_per_atom": 12.81, "magnetic_order": "ferromagnetic", "kind_of_order_is_decided_in_this_method": true, "net_moment_μB_per_formula_unit": 4.16, "formation_energy_with_spin_orbit_eV_per_atom": -0.215, "band_gap_with_spin_orbit_eV": 0.0, "states_at_fermi_level_with_spin_orbit_per_eV_per_atom": 0.61, "dimensions_of_bonding": 3, "is_polar": true, "nearest_neighbours_Å": {"Fe–Ni": 2.53, "Fe–Pt": 2.58, "Ni–Pt": 2.58}, "neighbours": {"Fe1": "5 Pt (2 at 2.58, 2 at 2.61 and 1 at 2.65 Å), 5 Ni (3 at 2.60 and 2 at 2.63 Å) and 2 Fe at 2.73 Å [cuboctahedron]", "Fe2": "5 Ni (1 at 2.53, 2 at 2.57 and 2 at 2.67 Å), 5 Pt (2 at 2.61, 2 at 2.62 and 1 at 2.63 Å) and 2 Fe at 2.73 Å [cuboctahedron]", "Ni1": "5 Fe (2 at 2.57, 1 at 2.60 and 2 at 2.63 Å), 5 Pt (1 at 2.58, 2 at 2.61 and 2 at 2.64 Å) and 2 Ni at 2.69 Å [cuboctahedron]", "Ni2": "5 Fe (1 at 2.53, 2 at 2.60 and 2 at 2.67 Å), 5 Pt (4 at 2.59 and 1 at 2.68 Å) and 2 Ni at 2.69 Å [cuboctahedron]", "Pt1": "5 Ni (1 at 2.58, 2 at 2.59 and 2 at 2.64 Å), 5 Fe (4 at 2.61 and 1 at 2.65 Å) and 2 Pt at 2.75 Å [cuboctahedron]", "Pt2": "5 Fe (2 at 2.58, 2 at 2.62 and 1 at 2.63 Å), 5 Ni (2 at 2.59, 2 at 2.61 and 1 at 2.68 Å) and 2 Pt at 2.75 Å [cuboctahedron]"}, "lowest_mixture_of_other_formulas": [{"formula": "FeNi2Pt", "space_group": "P4/mmm", "share_of_atoms": 0.667, "formation_energy_eV_per_atom": -0.242, "structure_is_from": "Alexandria"}, {"formula": "FePt", "space_group": "P4/mmm", "share_of_atoms": 0.333, "formation_energy_eV_per_atom": -0.341, "structure_is_from": "the Materials Project"}], "energy_above_that_mixture_meV_per_atom": 53}, "run_times": {"relaxation_and_ground_state": ["The learned potential PET-OMat, first guess at the structure, which DFT may not use (6 atoms): 8 s on 4 vCPUs (AMD EPYC).", "r²SCAN single point, 8 runs (6 atoms): from 13 s (5×5×5 k-mesh, spin-polarised) to 44 s (672 k-points, spin-polarised, light settings) on 4 vCPUs (AMD EPYC), summing to 4.5 min.", "r²SCAN single point, 11 runs (spin-polarised): from 15 s (12 atoms, 288 k-points, light settings) to 75 s (12 atoms, 600 k-points) on 16 vCPUs, summing to 5.2 min.", "r²SCAN relaxation, 3 runs (spin-polarised): from 23 s (6 atoms, 8×8×8 k-mesh, 5 steps) to 50 s (12 atoms, 256 k-points, 6 steps) on 16 vCPUs (AMD EPYC), summing to 1.9 min.", "r²SCAN single point with band energies, 2 runs (6 atoms, 11×11×11 k-mesh, bands at 363 k-points, spin-polarised): 43 to 45 s each on 16 vCPUs.", "r²SCAN single point with density of states (6 atoms, 294 k-points, 2,352-point k-mesh for the density of states, spin-polarised): 26 s on 16 vCPUs (AMD EPYC).", "r²SCAN+SOC single point with density of states (6 atoms, 294 k-points, 2,352-point k-mesh for the density of states): 75 s on 16 vCPUs (AMD EPYC).", "Together these used 3.1 vCPU-hours."]}}